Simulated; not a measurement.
{"formula": "Hf2GaAl5", "space_group": "Pbam", "property": "relaxed structure and formation energy", "method": {"name": "r²SCAN", "program": "dft", "known_error": "On alloys and other crystals with few anions or none in our tests, it missed measured formation enthalpies by 0.05 eV per atom and volumes by 1.5% on average. Its competing phases and elements may have used any of our builds. Put on one zero, their energies agreed within 0.13 meV per atom in nine of ten, but about one magnetic run in fifty ended in another state."}, "notes": ["A learned potential took the relaxation's first steps, and DFT finished it. No distortion of lower symmetry was looked for, except any that an order of spins or orbitals brings, so the crystal may be unstable against one.", "The values with spin–orbit coupling rest on a further run, with no atom moved. All the others leave it out.", "The hull is built from a list of measured and predicted phases of these elements, in the same method. Most of those were relaxed by a learned potential and then loosely by DFT, which in a few left the potential's cell as it was.", "In our tests the cohesive energies of 22 transition metals missed by 0.4 eV per atom on average, and a compound carries its elements' errors in proportion.", "The states at the Fermi level are averaged over about 0.1 eV.", "A label such as Al1 counts that element's sites, in the structure's order.", "The formation energy is relative to hcp Hf, α-Ga and fcc Al.", "Our list of phases has no other structure of this formula, so none was compared."], "structure": {"cell": {"a": 5.738, "b": 11.486, "c": 4.054}, "sites": [["Hf", "4g", 0.2466, 0.1239, 0], ["Ga", "2b", 0, 0, 0.5], ["Al", "2d", 0, 0.5, 0.5], ["Al", "4g", 0.2461, 0.3733, 0], ["Al", "4h", 0.0016, 0.7492, 0.5]], "relaxed_in": "r²SCAN", "before_relaxation": {"source": "a calculated one from the Alexandria database", "space_group": "Pbam", "cell": {"a": 5.77, "b": 11.544, "c": 4.108}, "sites": [["Hf", "4g", 0.246, 0.124, 0], ["Ga", "2b", 0, 0, 0.5], ["Al", "2d", 0, 0.5, 0.5], ["Al", "4g", 0.2455, 0.3734, 0], ["Al", "4h", 0.0026, 0.749, 0.5]]}}, "values": {"formation_energy_eV_per_atom": -0.4, "energy_above_hull_meV_per_atom": 45, "cohesive_energy_eV_per_atom": 4.59, "band_gap_eV": 0.0, "states_at_fermi_level_per_eV_per_atom": 0.4, "unenhanced_sommerfeld_coefficient_mJ_per_K2_per_mol_of_atoms": 0.95, "density_g_per_cm3": 6.98, "volume_Å3_per_atom": 16.7, "magnetic_order": "none", "formation_energy_with_spin_orbit_eV_per_atom": -0.399, "band_gap_with_spin_orbit_eV": 0.0, "states_at_fermi_level_with_spin_orbit_per_eV_per_atom": 0.41, "dimensions_of_bonding": 3, "is_polar": false, "nearest_neighbours_Å": {"Al–Al": 2.85, "Hf–Ga": 2.85}, "neighbours": {"Hf": "2 Ga at 2.85 Å and 10 Al (7 at 2.87 and 3 at 2.88 Å) [cuboctahedron]", "Ga": "4 Hf at 2.85 Å and 8 Al (2 at 2.87, 2 at 2.88 and 4 at 2.89 Å) [cuboctahedron]", "Al1": "6 Al (2 at 2.86 and 4 at 2.87 Å), 2 Ga at 2.87 Å and 4 Hf at 2.87 Å [cuboctahedron]", "Al2": "6 Al (2 at 2.85 and 4 at 2.87 Å), 4 Hf (3 at 2.87 and 1 at 2.88 Å) and 2 Ga at 2.89 Å [cuboctahedron]", "Al3": "7 Al (2 at 2.85, 1 at 2.86 and 4 at 2.87 Å), 4 Hf (2 at 2.87 and 2 at 2.88 Å) and 1 Ga at 2.88 Å [cuboctahedron]"}, "lowest_mixture_of_other_formulas": [{"formula": "HfAl3", "space_group": "I4/mmm", "share_of_atoms": 0.5, "formation_energy_eV_per_atom": -0.439, "structure_is_from": "the Materials Project"}, {"formula": "HfGaAl2", "space_group": "I4/mmm", "share_of_atoms": 0.5, "formation_energy_eV_per_atom": -0.451, "structure_is_from": "Alexandria"}], "energy_above_that_mixture_meV_per_atom": 45}, "notes_on_the_results": {"notes": ["No lower state came from starting with parallel or opposed spins."]}, "run_times": {"relaxation_and_ground_state": ["The learned potential PET-MAD, first guess at the structure, which DFT may not use (16 atoms): 10 s on 4 vCPUs (AMD EPYC).", "r²SCAN single point, 3 runs (16 atoms): from 11 s (32 k-points, spin-polarised) to 17 s (144 k-points, light settings) on 4 vCPUs (AMD EPYC), summing to 44 s.", "r²SCAN single point, 8 runs: from 8 s (16 atoms, 150 k-points, spin-polarised, light settings) to 19 s (32 atoms, 72 k-points, spin-polarised, light settings) on 16 vCPUs, summing to 1.9 min.", "r²SCAN relaxation, 2 runs (16 atoms): 13 s (140 k-points, 6 steps) and 18 s (324 k-points, 4 steps) on 16 vCPUs (AMD EPYC).", "r²SCAN single point with band energies (16 atoms, 180 k-points, bands at 177 k-points): 12 s on 16 vCPUs (AMD EPYC).", "r²SCAN single point with density of states (16 atoms, 64 k-points, 512-point k-mesh for the density of states): 28 s on 16 vCPUs (Intel Xeon).", "r²SCAN+SOC single point with density of states (16 atoms, 64 k-points, 512-point k-mesh for the density of states): 86 s on 16 vCPUs (Intel Xeon).", "Together these used 76 vCPU-minutes."]}}